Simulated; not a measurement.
{"formula": "Ba2CaH6", "space_group": "P-3m1", "property": "relaxed structure and formation energy", "method": {"name": "r²SCAN", "program": "dft", "known_error": "On compounds other than oxides and halides in our tests, it missed measured formation enthalpies by 0.06 eV per atom and volumes by 1.6% on average. Its competing phases and elements may have used any of our builds. Put on one zero, their energies agreed within 0.13 meV per atom in nine of ten, but about one magnetic run in fifty ended in another state."}, "notes": ["A learned potential took the relaxation's first steps, and DFT finished it. No distortion of lower symmetry was looked for, except any that an order of spins or orbitals brings, so the crystal may be unstable against one.", "The hull is built from a list of measured and predicted phases of these elements, in the same method. Most of those were relaxed by a learned potential and then loosely by DFT, which in a few left the potential's cell as it was.", "The formation energy leaves out zero-point energy, which matters with so much hydrogen.", "The formation energy is relative to bcc Ba, fcc Ca and H₂ molecules.", "Our list of phases has no other structure of this formula, so none was compared.", "The gap in r²SCAN is typically 20 to 30% too narrow, by our tests."], "structure": {"cell": {"a": 6.181, "c": 4.396}, "sites": [["Ba", "2d", "1/3", "2/3", 0.2695], ["Ca", "1a", 0, 0, 0], ["H", "6i", 0.1839, 0.8161, 0.7624]], "relaxed_in": "r²SCAN", "before_relaxation": {"source": "a guess, made by putting other elements into another crystal's structure, and relaxing or resizing it with learned potentials", "space_group": "P-3m1", "cell": {"a": 6.198, "c": 4.36}, "sites": [["Ba", "2d", "1/3", "2/3", 0.269], ["Ca", "1a", 0, 0, 0], ["H", "6i", 0.1837, 0.8163, 0.7616]]}}, "values": {"formation_energy_eV_per_atom": -0.603, "energy_above_hull_meV_per_atom": 46, "cohesive_energy_eV_per_atom": 2.84, "band_gap_eV": 2.58, "gap_is_direct": false, "least_direct_gap_eV": 2.88, "density_g_per_cm3": 3.66, "volume_Å3_per_atom": 16.16, "magnetic_order": "none", "dimensions_of_bonding": 3, "is_polar": false, "nearest_neighbours_Å": {"Ca–H": 2.23, "Ba–H": 2.69}, "neighbours": {"Ba": "12 H (3 at 2.69, 3 at 2.74 and 6 at 3.10 Å) [BaH₁₂ anticuboctahedron]", "Ca": "6 H at 2.23 Å [CaH₆ octahedron, angles 80 to 100°]", "H": "1 Ca at 2.23 Å and 4 Ba (1 at 2.69, 1 at 2.74 and 2 at 3.10 Å)"}, "shortest_distances_of_other_pairs_Å": {"Ba–Ca": 3.76}, "lowest_mixture_of_other_formulas": [{"formula": "BaH2", "space_group": "Pnma", "share_of_atoms": 0.667, "formation_energy_eV_per_atom": -0.637, "structure_is_from": "the Materials Project"}, {"formula": "CaH2", "space_group": "Pnma", "share_of_atoms": 0.333, "formation_energy_eV_per_atom": -0.673, "structure_is_from": "the Materials Project"}], "energy_above_that_mixture_meV_per_atom": 46}, "notes_on_the_results": {"notes": ["Through its 12 H, Ba shares faces with 8 Ba and 3 Ca, and corners with 6 Ba and 3 Ca. Through its 6 H, Ca shares faces with 6 Ba, and corners with 6 Ba.", "The relaxed crystal is itself among the listed phases, one built by analogy with a form of Ba₂MgH₆.", "No moments survive from a start with parallel spins.", "The band gap is indirect, from K to a point near k = (0, 0.45, 0.33). The least direct gap lies at K. Here k is in the reciprocal axes of the conventional cell."]}, "run_times": {"relaxation_and_ground_state": ["The learned potential PET-MAD, first guess at the structure, which DFT may not use (9 atoms): 8 s on 4 vCPUs (Intel Xeon).", "r²SCAN single point, 2 runs (9 atoms): 8 s (72 k-points, spin-polarised) and 8 s (252 k-points) on 4 vCPUs.", "r²SCAN relaxation (9 atoms, 72 k-points, 5 steps): 7 s on 4 vCPUs (Intel Xeon).", "r²SCAN single point with band energies, 3 runs (9 atoms, 72 k-points): from 6 s (bands at 17 k-points) to 9 s (bands at 12 k-points) on 4 vCPUs (Intel Xeon), summing to 23 s.", "Together these used 3.6 vCPU-minutes."]}}